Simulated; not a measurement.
{"formula": "C6H11NO3S", "space_group": "C2", "property": "refractive index and optical absorption", "method": {"name": "r²SCAN+rVV10 by independent particles, moved to HSE06's gap, without excitons, local fields, phonons or spin–orbit coupling", "program": "dft", "known_error": "In our tests on three crystals of molecules or rare-gas atoms the refractive index was 6 to 9% too high, partly because their relaxed cells are denser than the measured ones."}, "notes": ["The onsets rest on HSE06's gap, which is too narrow in such crystals, and leave out excitons, which lower a real edge and so take back much of that error, or reverse it. In our two tests, that gap lay 0.3 and 0.4 eV above the measured edge of absorption.", "Coordinates of k are in the reciprocal axes of the conventional cell.", "The remaining notes are on the crystal's structure and ground state.", "In a crystal of molecules, the gap in r²SCAN+rVV10 was typically 35 to 45% narrower than by G₀W₀ in our tests."], "values": {"refractive_index_at_long_wavelengths": 1.62, "electronic_permittivity": 2.62, "refractive_index_at_589_nm": 1.63, "refractive_index_at_589_nm_by_polarisation": {"nearly perpendicular to the ab plane": 1.57, "along b": 1.66, "at 8° from a": 1.67}, "birefringence_at_long_wavelengths": 0.088, "birefringence_at_589_nm": 0.094, "abbe_number": 54, "onset_of_direct_absorption_at_1_per_μm_eV": 5.9, "onset_above_band_gap_eV": 0.28, "onset_of_direct_absorption_at_10_per_μm_eV": 7.37, "direct_absorption_at_589_nm_per_μm": 0, "efficiency_of_an_ideal_solar_cell_0.5_μm_thick_by_direct_absorption_percent": 0.0}, "structure": {"cell": {"a": 9.599, "b": 7.994, "c": 11.291, "beta": 110.42}, "sites": [["C", "4c", 0.0841, 0, 0.1608], ["C", "4c", 0.1154, 0.4439, 0.9201], ["C", "4c", 0.1575, 0.2653, 0.6313], ["C", "4c", 0.1681, 0.918, 0.6429], ["C", "4c", 0.1659, 0.4648, 0.8073], ["C", "4c", 0.2315, 0.3042, 0.7702], ["H", "4c", 0.0161, 0.3658, 0.8924], ["H", "4c", 0.0476, 0.9229, 0.6177], ["H", "4c", 0.0396, 0.2411, 0.6133], ["H", "4c", 0.0709, 0.5115, 0.7278], ["H", "4c", 0.087, 0.5678, 0.9469], ["H", "4c", 0.1661, 0.3738, 0.5751], ["H", "4c", 0.1991, 0.803, 0.6063], ["H", "4c", 0.2038, 0.1862, 0.1149], ["H", "4c", 0.2215, 0.9195, 0.7452], ["H", "4c", 0.1897, 0.9383, 0.9392], ["H", "4c", 0.2246, 0.199, 0.829], ["O", "4c", 0.0416, 0.0592, 0.8721], ["O", "4c", 0.1117, 0.8402, 0.2004], ["O", "4c", 0.2239, 0.3641, 0.0234], ["N", "4c", 0.2089, 0.0781, 0.1651], ["S", "4c", 0.2322, 0.0899, 0.5715]], "relaxed_in": "r²SCAN+rVV10", "starting_structure": "a measured one from the Crystallography Open Database"}, "ground_state": {"method": "r²SCAN+rVV10", "program": "dft", "energy_above_hull_meV_per_atom": 159, "magnetic_order": "none"}, "notes_on_the_results": {"notes": ["Every transition is moved up by 1.02 eV, which makes the least direct gap 5.64 eV, as in HSE06. That is also its band gap, to within 0.02 eV.", "The transition across r²SCAN+rVV10's least direct gap, at the zone-boundary point k = (1, 0, 0), is weak: its Kane energy 2|p|²/m is 0.03 eV, as a mean over polarisations. The first transition at that point whose mean Kane energy is 1 eV or more lies 1.98 eV higher.", "Some polarisation reaches 1 per μm at 5.83 eV, and at 6.47 eV all of them do, a spread of 0.64 eV. The first polarisation lies at 7° from a and the last along b, 90° apart. In between, the strongest absorption falls back to 1.5 per μm, at 6.07 eV.", "Up to 13 eV, the mean ε₂, smoothed by 0.1 eV, has peaks of 2.0 at 7.5 eV and 3.0 at 8.8 eV."]}, "run_times": {"this_property": ["HSE06 single point with band energies (44 atoms, 16 k-points, bands at 3 k-points): 33 s on 16 vCPUs (AMD EPYC).", "r²SCAN+rVV10 single point with independent-particle optics (44 atoms, 48 k-points, 24-point k-mesh for the optics, 166 bands, k·p interpolation between the k-points): 31 s on 16 vCPUs (AMD EPYC).", "r²SCAN+rVV10 single point with independent-particle optics (44 atoms, 48 k-points, 1 k-point for the optics, 70 empty bands): 25 s on 16 vCPUs (AMD EPYC).", "Together these used 24 vCPU-minutes."]}}